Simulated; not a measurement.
{"series": "A molecule parts over two of the surface's atoms (the proton's relay: none; the surface: bare β-Mo₂N(001); the atoms to which its halves are drawn: Mo and N)", "what_changes": "the etchant", "about": "These values are gathered from the members' own records, and the series may have further members that aren't given here. A pair of members is compared in the methods that have both. The methods disagree on it if two put it in opposite orders, each by more than any stated margin, and it's otherwise too close to tell if one is within that margin. Signs are counted likewise. A percentage is null where the mean size is within the margin. Agreement between methods doesn't show that they're right.", "quantities": [{"quantity": "the barrier from the lowest earlier minimum on the surface to the saddle, in eV", "methods_and_checks": ["Plane-wave PAW DFT on slabs in the DFT code, with no zero-point terms. A learned potential proposed the structures, r²SCAN+rVV10 converged them, and any other method is a single point on those. This sort of step hasn't been checked against measurements. Where 17 saddles from the same search were set against experiments, mostly for small molecules on silicon and metals, r²SCAN+rVV10's energy from the gas was off by 0.38 eV on average (70% of their mean size), and too low in 16. In a related check of 14 measured bonds of H, O, Cl and I atoms to metals, r²SCAN+rVV10 overbound by a mean 12% (28% in the four with a halogen), where RPBE erred by 5%. RPBE has no dispersion term, so can put a state that dispersion binds, as it does a large adsorbed molecule, far too high. The methods' agreement is therefore also counted without it."], "members": [{"member": "HBr", "note": "Its own record lists a doubt.", "r²SCAN+rVV10": 0.02, "rev-vdW-DF2": 0.04, "RPBE": 0.03}, {"member": "HCl", "note": "A path with no barrier was found."}, {"member": "HF", "note": "Its own record lists a doubt.", "r²SCAN+rVV10": 0.07, "rev-vdW-DF2": 0.1, "RPBE": 0.13}], "agreement": {"margin": 0.03, "all methods but RPBE": {"on_each_member's_sign": {"agree": 1, "disagree": 0, "too_close_to_tell": 1}, "on_each_pair's_order": {"agree": 1, "disagree": 0}}, "all methods": {"on_each_member's_sign": {"agree": 1, "disagree": 0, "too_close_to_tell": 1}, "on_each_pair's_order": {"agree": 1, "disagree": 0}}, "rev-vdW-DF2 against r²SCAN+rVV10": {"on_each_member's_sign": {"agree": 1, "disagree": 0, "too_close_to_tell": 1}, "on_each_pair's_order": {"agree": 1, "disagree": 0}, "mean_difference": 0.025, "mean_absolute_difference_as_percent_of_the_mean_size": 55.6, "mean_absolute_difference_in_changes_between_members_as_percent_of_their_mean_size": 20.0}, "RPBE against r²SCAN+rVV10": {"on_each_member's_sign": {"agree": 1, "disagree": 0, "too_close_to_tell": 1}, "on_each_pair's_order": {"agree": 1, "disagree": 0}, "mean_difference": 0.035, "mean_absolute_difference_as_percent_of_the_mean_size": 77.8, "mean_absolute_difference_in_changes_between_members_as_percent_of_their_mean_size": 100.0}}}, {"quantity": "the largest rise on the whole way from the reactants to the products, any desorption included, in eV", "methods_and_checks": ["Plane-wave PAW DFT on slabs in the DFT code, with no zero-point terms. A learned potential proposed the structures, r²SCAN+rVV10 converged them, and any other method is a single point on those. This sort of step hasn't been checked against measurements. Where 17 saddles from the same search were set against experiments, mostly for small molecules on silicon and metals, r²SCAN+rVV10's energy from the gas was off by 0.38 eV on average (70% of their mean size), and too low in 16. In a related check of 14 measured bonds of H, O, Cl and I atoms to metals, r²SCAN+rVV10 overbound by a mean 12% (28% in the four with a halogen), where RPBE erred by 5%. RPBE has no dispersion term, so can put a state that dispersion binds, as it does a large adsorbed molecule, far too high. The methods' agreement is therefore also counted without it."], "members": [{"member": "HBr", "note": "Its own record lists a doubt.", "r²SCAN+rVV10": 0.02, "rev-vdW-DF2": 0.04, "RPBE": 0.1}, {"member": "HCl", "note": "No saddle was found. Its own record lists a doubt.", "r²SCAN+rVV10": 0.0}, {"member": "HF", "note": "Its own record lists a doubt.", "r²SCAN+rVV10": 0.07, "rev-vdW-DF2": 0.1, "RPBE": 0.13}], "agreement": {"margin": 0.03, "all methods but RPBE": {"on_each_member's_sign": {"agree": 1, "disagree": 0, "too_close_to_tell": 1}, "on_each_pair's_order": {"agree": 1, "disagree": 0}}, "all methods": {"on_each_member's_sign": {"agree": 1, "disagree": 0, "too_close_to_tell": 1}, "on_each_pair's_order": {"agree": 0, "disagree": 0, "too_close_to_tell": 1}}, "rev-vdW-DF2 against r²SCAN+rVV10": {"on_each_member's_sign": {"agree": 1, "disagree": 0, "too_close_to_tell": 1}, "on_each_pair's_order": {"agree": 1, "disagree": 0}, "mean_difference": 0.025, "mean_absolute_difference_as_percent_of_the_mean_size": 55.6, "mean_absolute_difference_in_changes_between_members_as_percent_of_their_mean_size": 20.0}, "RPBE against r²SCAN+rVV10": {"on_each_member's_sign": {"agree": 1, "disagree": 0, "too_close_to_tell": 1}, "on_each_pair's_order": {"agree": 0, "disagree": 0, "too_close_to_tell": 1}, "mean_difference": 0.07, "mean_absolute_difference_as_percent_of_the_mean_size": 155.6, "mean_absolute_difference_in_changes_between_members_as_percent_of_their_mean_size": 40.0}}}, {"quantity": "the saddle's energy from the gas, in eV", "methods_and_checks": ["Plane-wave PAW DFT on slabs in the DFT code, with no zero-point terms. A learned potential proposed the structures, r²SCAN+rVV10 converged them, and any other method is a single point on those. This sort of step hasn't been checked against measurements. Where 17 saddles from the same search were set against experiments, mostly for small molecules on silicon and metals, r²SCAN+rVV10's energy from the gas was off by 0.38 eV on average (70% of their mean size), and too low in 16. In a related check of 14 measured bonds of H, O, Cl and I atoms to metals, r²SCAN+rVV10 overbound by a mean 12% (28% in the four with a halogen), where RPBE erred by 5%. RPBE has no dispersion term, so can put a state that dispersion binds, as it does a large adsorbed molecule, far too high. The methods' agreement is therefore also counted without it."], "members": [{"member": "HBr", "note": "Its own record lists a doubt.", "r²SCAN+rVV10": -0.49, "rev-vdW-DF2": -0.4, "RPBE": 0.1}, {"member": "HCl", "note": "A path with no barrier was found."}, {"member": "HF", "note": "Its own record lists a doubt.", "r²SCAN+rVV10": -0.46, "rev-vdW-DF2": -0.29, "RPBE": 0.07}], "agreement": {"margin": 0.03, "all methods but RPBE": {"on_each_member's_sign": {"agree": 2, "disagree": 0}, "on_each_pair's_order": {"agree": 0, "disagree": 0, "too_close_to_tell": 1}}, "all methods": {"on_each_member's_sign": {"agree": 0, "disagree": 2}, "on_each_pair's_order": {"agree": 0, "disagree": 0, "too_close_to_tell": 1}}, "rev-vdW-DF2 against r²SCAN+rVV10": {"on_each_member's_sign": {"agree": 2, "disagree": 0}, "on_each_pair's_order": {"agree": 0, "disagree": 0, "too_close_to_tell": 1}, "mean_difference": 0.13, "mean_absolute_difference_as_percent_of_the_mean_size": 27.4, "mean_absolute_difference_in_changes_between_members_as_percent_of_their_mean_size": null}, "RPBE against r²SCAN+rVV10": {"on_each_member's_sign": {"agree": 0, "disagree": 2}, "on_each_pair's_order": {"agree": 0, "disagree": 0, "too_close_to_tell": 1}, "mean_difference": 0.56, "mean_absolute_difference_as_percent_of_the_mean_size": 117.9, "mean_absolute_difference_in_changes_between_members_as_percent_of_their_mean_size": null}}}, {"quantity": "the adsorption energy, in eV", "methods_and_checks": ["Plane-wave PAW DFT on slabs in the DFT code, with no zero-point terms. A learned potential proposed the structures, r²SCAN+rVV10 converged them, and any other method is a single point on those. This sort of step hasn't been checked against measurements. Where 17 saddles from the same search were set against experiments, mostly for small molecules on silicon and metals, r²SCAN+rVV10's energy from the gas was off by 0.38 eV on average (70% of their mean size), and too low in 16. In a related check of 14 measured bonds of H, O, Cl and I atoms to metals, r²SCAN+rVV10 overbound by a mean 12% (28% in the four with a halogen), where RPBE erred by 5%. RPBE has no dispersion term, so can put a state that dispersion binds, as it does a large adsorbed molecule, far too high. The methods' agreement is therefore also counted without it."], "members": [{"member": "HBr", "note": "Its own record lists a doubt.", "r²SCAN+rVV10": -0.52, "rev-vdW-DF2": -0.43, "RPBE": 0.07}, {"member": "HCl", "note": "Its own record lists a doubt.", "r²SCAN+rVV10": -0.48, "rev-vdW-DF2": -0.4, "RPBE": 0.07}, {"member": "HF", "note": "Its own record lists a doubt.", "r²SCAN+rVV10": -0.52, "rev-vdW-DF2": -0.39, "RPBE": -0.06}], "agreement": {"margin": 0.03, "all methods but RPBE": {"on_each_member's_sign": {"agree": 3, "disagree": 0}, "on_each_pair's_order": {"agree": 0, "disagree": 0, "too_close_to_tell": 3}}, "all methods": {"on_each_member's_sign": {"agree": 1, "disagree": 2}, "on_each_pair's_order": {"agree": 0, "disagree": 1, "too_close_to_tell": 2}}, "rev-vdW-DF2 against r²SCAN+rVV10": {"on_each_member's_sign": {"agree": 3, "disagree": 0}, "on_each_pair's_order": {"agree": 0, "disagree": 0, "too_close_to_tell": 3}, "mean_difference": 0.1, "mean_absolute_difference_as_percent_of_the_mean_size": 19.7, "mean_absolute_difference_in_changes_between_members_as_percent_of_their_mean_size": null}, "RPBE against r²SCAN+rVV10": {"on_each_member's_sign": {"agree": 1, "disagree": 2}, "on_each_pair's_order": {"agree": 1, "disagree": 0, "too_close_to_tell": 2}, "mean_difference": 0.533, "mean_absolute_difference_as_percent_of_the_mean_size": 105.3, "mean_absolute_difference_in_changes_between_members_as_percent_of_their_mean_size": null}}}, {"quantity": "the reaction energy, in eV", "methods_and_checks": ["Plane-wave PAW DFT on slabs in the DFT code, with no zero-point terms. A learned potential proposed the structures, r²SCAN+rVV10 converged them, and any other method is a single point on those. This sort of step hasn't been checked against measurements. Where 17 saddles from the same search were set against experiments, mostly for small molecules on silicon and metals, r²SCAN+rVV10's energy from the gas was off by 0.38 eV on average (70% of their mean size), and too low in 16. In a related check of 14 measured bonds of H, O, Cl and I atoms to metals, r²SCAN+rVV10 overbound by a mean 12% (28% in the four with a halogen), where RPBE erred by 5%. RPBE has no dispersion term, so can put a state that dispersion binds, as it does a large adsorbed molecule, far too high. The methods' agreement is therefore also counted without it."], "members": [{"member": "HBr", "note": "Its own record lists a doubt. Its path ends as Br (on 2 Mo) + H (on 1 N).", "r²SCAN+rVV10": -2.03, "rev-vdW-DF2": -1.77, "RPBE": -1.19}, {"member": "HCl", "note": "Its own record lists a doubt. Its path ends as Cl (on 1 Mo) + H (on 1 N). It's to the lowest product found, which is at another bond or site than the path. The path's own is -1.21 eV in r²SCAN+rVV10. The lowest product also has Mo52–N85 parted, which its energy includes. The lowest product found is Cl (on 2 Mo) + H (on 1 N). ", "r²SCAN+rVV10": -1.78, "rev-vdW-DF2": -1.53, "RPBE": -1.0}, {"member": "HF", "note": "Its own record lists a doubt. Its path ends as F (on 1 Mo) + H (on 1 N).", "r²SCAN+rVV10": -1.29, "rev-vdW-DF2": -1.06, "RPBE": -0.76}], "agreement": {"margin": 0.03, "all methods but RPBE": {"on_each_member's_sign": {"agree": 3, "disagree": 0}, "on_each_pair's_order": {"agree": 3, "disagree": 0}}, "all methods": {"on_each_member's_sign": {"agree": 3, "disagree": 0}, "on_each_pair's_order": {"agree": 3, "disagree": 0}}, "rev-vdW-DF2 against r²SCAN+rVV10": {"on_each_member's_sign": {"agree": 3, "disagree": 0}, "on_each_pair's_order": {"agree": 3, "disagree": 0}, "mean_difference": 0.247, "mean_absolute_difference_as_percent_of_the_mean_size": 14.5, "mean_absolute_difference_in_changes_between_members_as_percent_of_their_mean_size": 4.1}, "RPBE against r²SCAN+rVV10": {"on_each_member's_sign": {"agree": 3, "disagree": 0}, "on_each_pair's_order": {"agree": 3, "disagree": 0}, "mean_difference": 0.717, "mean_absolute_difference_as_percent_of_the_mean_size": 42.2, "mean_absolute_difference_in_changes_between_members_as_percent_of_their_mean_size": 41.9}}}]}